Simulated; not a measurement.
{"formula": "Rb2Hg3ZnF12", "space_group": "R-3m", "property": "altermagnetism and spin splitting", "method": {"name": "r²SCAN", "program": "dft", "known_error": "Its classing of a given order agreed with a second analysis for all 137 antiferromagnets in our tests, so it is as sure as the calculated order and structure."}, "notes": ["These values belong to the calculated collinear order, which may well not be the real one, and another order would have others.", "The values leave out spin–orbit coupling.", "The remaining notes are on the crystal's structure and ground state.", "Without a U, r²SCAN can turn an insulating oxide or halide with moments into a metal.", "r²SCAN can give a metal moments that are too large, or that the real one lacks, and can choose the wrong order."], "caution": "The crystal's structure or ground state is in some doubt; see the notes after the results.", "values": {"is_altermagnet": false, "largest_spin_moment_within_a_sphere_μB": 0.16}, "structure": {"cell": {"a": 7.959, "c": 18.744}, "sites": [["Rb", "6c", 0, 0, 0.3381], ["Hg", "9d", 0.5, 0, 0.5], ["Zn", "3a", 0, 0, 0], ["F", "18h", 0.1198, 0.8802, 0.9431], ["F", "18h", 0.1286, 0.8714, 0.2095]], "relaxed_in": "r²SCAN", "starting_structure": "a calculated one from the Alexandria database"}, "ground_state": {"method": "r²SCAN", "program": "dft", "energy_above_hull_meV_per_atom": 64, "magnetic_order": "antiferromagnetic", "kind_of_order_is_decided_in_this_method": false}, "notes_on_the_results": {"notes": ["In the calculated order, spins are parallel out to 3.98 Å, and opposed in all of the Hg–Hg pairs at 6.66 Å and in none at 6.89 Å. The real crystal's pattern can be another.", "It isn't an altermagnet, since a translation takes one spin's atoms to the other's, which makes the two spins' bands the same at every k-point. None of the orders that were searched is one.", "The remaining notes are on the crystal's structure and ground state.", "The magnetic order is undecided, since the lowest states are too close to rank with confidence.", "The ground state's Fermi level lies about 0.3 eV below a gap of about 2.7 eV, with 4 holes between them for every 36 atoms."]}}